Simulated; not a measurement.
{"formula": "C16H15NO2S", "space_group": "P-1", "property": "effective masses", "method": {"name": "r²SCAN+rVV10 without spin–orbit coupling or phonons, as the bare bands' conductivity masses, averaged over each edge's carriers at 300 K", "program": "The DFT code and BoltzTraP2 26.3.1"}, "notes": ["A carrier's mass is the harmonic mean over directions.", "The distance to the next band is the least at one k-point, among the states within 0.1 eV of the edge.", "A density-of-states mass gives the effective density of states at 300 K, and can lie under the conductivity mass where a band isn't parabolic.", "Values are capped at 50 mₑ. A heavier mass is only rough, and the interpolation's noise can make it far too light.", "Coordinates of k are in the reciprocal axes of the conventional cell.", "The remaining notes are on the crystal's structure and ground state.", "In a crystal of molecules, the gap in r²SCAN+rVV10 was typically 35 to 45% narrower than by G₀W₀ in our tests."], "structure": {"cell": {"a": 6.842, "b": 9.229, "c": 10.522, "alpha": 102.41, "beta": 96, "gamma": 91.77}, "sites": [["C", "2i", 0.0053, 0.2683, 0.3485], ["C", "2i", 0.0086, 0.0997, 0.3251], ["C", "2i", 0.1603, 0.6744, 0.5711], ["C", "2i", 0.188, 0.1419, 0.7591], ["C", "2i", 0.1897, 0.977, 0.7369], ["C", "2i", 0.2246, 0.2075, 0.8927], ["C", "2i", 0.2238, 0.3618, 0.9139], ["C", "2i", 0.2509, 0.0875, 0.9629], ["C", "2i", 0.2522, 0.6288, 0.0239], ["C", "2i", 0.2584, 0.4791, 0.0314], ["C", "2i", 0.2891, 0.7411, 0.1356], ["C", "2i", 0.3024, 0.4443, 0.1541], ["C", "2i", 0.3333, 0.7054, 0.2571], ["C", "2i", 0.3399, 0.5572, 0.2656], ["C", "2i", 0.3589, 0.7461, 0.6384], ["C", "2i", 0.3596, 0.915, 0.6623], ["H", "2i", 0.0124, 0.6988, 0.7458], ["H", "2i", 0.0422, 0.0675, 0.419], ["H", "2i", 0.1212, 0.0579, 0.2624], ["H", "2i", 0.1478, 0.3173, 0.3988], ["H", "2i", 0.1319, 0.7008, 0.4746], ["H", "2i", 0.162, 0.5534, 0.5551], ["H", "2i", 0.2194, 0.6593, 0.9301], ["H", "2i", 0.2847, 0.8559, 0.1265], ["H", "2i", 0.3076, 0.3288, 0.1605], ["H", "2i", 0.3419, 0.9503, 0.5688], ["H", "2i", 0.3637, 0.793, 0.3448], ["H", "2i", 0.375, 0.5292, 0.36], ["H", "2i", 0.392, 0.7142, 0.7324], ["H", "2i", 0.4779, 0.7073, 0.5796], ["H", "2i", 0.4981, 0.9661, 0.7169], ["O", "2i", 0.2269, 0.9561, 0.8723], ["O", "2i", 0.2866, 0.0896, 0.0784], ["N", "2i", 0.1584, 0.2273, 0.6748], ["S", "2i", 0.1739, 0.4003, 0.7613]], "relaxed_in": "r²SCAN+rVV10", "starting_structure": "a measured one from the Crystallography Open Database"}, "values": {"electron_mass_mₑ": 20, "electron_masses_by_direction_mₑ": {"at 6° from a": 8.7, "at 4° from b": 29, "normal to the ab plane": "over 50"}, "electron_density_of_states_mass_mₑ": 12, "effective_density_of_conduction_states_at_300_K_per_cm3": 1.1e+21, "conduction_bottom_at": "near k = (0.39, 0.33, 0.28)", "distance_to_the_next_conduction_band_eV": 0.07, "hole_mass_mₑ": 13, "hole_masses_by_direction_mₑ": {"along a": 4.3, "at 2° from the normal to the ab plane": "over 50", "at 3° from b": "over 50"}, "hole_density_of_states_mass_mₑ": 9.8, "effective_density_of_valence_states_at_300_K_per_cm3": 7.7e+20, "valence_top_at": "zone-boundary point k = (0, 0.5, 0)", "distance_to_the_next_valence_band_eV": 0.17}, "ground_state": {"method": "r²SCAN+rVV10", "program": "dft", "energy_above_hull_meV_per_atom": 177, "magnetic_order": "none"}, "notes_on_the_results": {"notes": ["Electrons, whose edge lies at a point near k = (0.39, 0.33, 0.28): 8.69 mₑ at 6° from a, 28.9 at 4° from b and 550 normal to the ab plane, with a harmonic mean of 19.8. Their density-of-states mass, with all bands and valleys, is 12.4 mₑ. At the edge's own wavevector, the next band lies 0.12 eV higher. Among the states within 0.1 eV of the edge, that vertical distance falls to about 0.07 eV.", "Holes, whose edge lies at the zone-boundary point k = (0, 0.5, 0): 4.30 mₑ along a, 250 at 2° from the normal to the ab plane and 640 at 3° from b, with a harmonic mean of 12.6. Their density-of-states mass, with all bands and valleys, is 9.79 mₑ. At the edge's own wavevector, the next band lies 0.19 eV lower. Among the states within 0.1 eV of the edge, that vertical distance falls to about 0.17 eV.", "The remaining notes are on the crystal's structure and ground state.", "Its volume ends 7% smaller than in the measured structure from which it began. The calculation leaves out thermal and zero-point expansion."], "on_the_method": {"known_error": "We have no test on crystals of molecules or on bands as narrow as its electrons' and holes', whose masses depend strongly on the functional, and whose real carriers often hop as small polarons."}}, "run_times": {"this_property": ["r²SCAN+rVV10 single point with band energies, 5 runs (70 atoms, 18 k-points): from 14 s (bands at 1 k-point) to 2.2 min (bands at 320 k-points) on 16 vCPUs (Intel Xeon), summing to 5.2 min.", "BoltzTraP2, band interpolation and Boltzmann transport (70 atoms, 6 bands, 188 irreducible k-points): 4 s on 4 vCPUs (AMD EPYC).", "Together these used 84 vCPU-minutes."]}}